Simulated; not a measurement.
{"formula": "Cs2MnBr4", "space_group": "Pnma", "property": "altermagnetism and spin splitting", "method": {"name": "r²SCAN+U+rVV10 (U = 1.7 eV on Mn)", "program": "dft", "known_error": "Its classing of a given order agreed with a second analysis for all 137 antiferromagnets in our tests, so it is as sure as the calculated order and structure."}, "notes": ["These values belong to the calculated collinear order, which may well not be the real one, and another order would have others.", "In the calculated order, spins are opposed in all of the Mn–Mn pairs at 6.43 Å and in none at 6.92 Å. The real crystal's pattern can be another.", "The remaining notes are on the crystal's structure and ground state.", "A real form can lie above another if it is made at high pressure or temperature. DFT can also misrank two forms, as r²SCAN puts rutile above anatase, and hcp Co above bcc.", "In our tests on five chlorides and bromides, the gap in r²SCAN with a U was up to 1.5 eV too narrow.", "r²SCAN+U+rVV10 can choose the wrong magnetic order, or give one to a crystal that really has none."], "caution": "The crystal's structure or ground state is in some doubt; see the notes after the results.", "structure": {"cell": {"a": 10.223, "b": 7.71, "c": 13.523}, "sites": [["Cs", "4c", 0.0232, 0.25, 0.1684], ["Cs", "4c", 0.3709, 0.25, 0.9056], ["Mn", "4c", 0.2704, 0.25, 0.5775], ["Br", "4c", 0.0129, 0.25, 0.8984], ["Br", "4c", 0.1838, 0.25, 0.4045], ["Br", "8d", 0.1706, 0.5101, 0.6556]], "relaxed_in": "r²SCAN+U+rVV10 (U = 1.7 eV on Mn)", "starting_structure": "a measured one from the Crystallography Open Database"}, "values": {"is_altermagnet": false, "largest_spin_moment_within_a_sphere_μB": 4.38, "best_other_order_less_best_altermagnet_meV_per_magnetic_atom": -0.6}, "ground_state": {"method": "r²SCAN+U+rVV10", "program": "dft", "energy_above_hull_meV_per_atom": 23, "magnetic_order": "antiferromagnetic"}, "notes_on_the_results": {"notes": ["It isn't an altermagnet, since an inversion takes one spin's atoms to the other's, which makes the two spins' bands the same at every k-point. Of the orders that were searched, the best altermagnet lies 0.6 meV per Mn higher. That compares the best order of each sort on the structure and k-points of the search's rougher runs, and so leaves out what each gains by relaxing.", "The remaining notes are on the crystal's structure and ground state.", "Another structure of this formula, one built by analogy in space group I4/mmm, lies 12 meV per atom below the crystal."]}}